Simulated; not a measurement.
{"formula": "Cs2ZnPH", "space_group": "P2_1/m", "property": "orbital make-up of the electronic states", "method": {"name": "r²SCAN+rVV10, with Löwdin's projections of the states", "program": "our DFT code", "known_error": "In our tests on 61 crystals, our DFT code and VASP agreed within 0.05 eV on a centre and 1 point on a share nine times in ten, but another choice of orbitals often changes a share by 10 to 60% of itself, and typically moves a centre by 0.1 eV, or by 0.3 for an early metal's d and 0.7 for a metal's p."}, "notes": ["Our DFT code projects the states on free atoms' orbitals, made orthogonal by Löwdin's method, and our own script averages over energy, so counts and shares are approximate.", "A shell's centre is the mean energy of the middle 80% of its filled states, over all its element's atoms, and its marks are the means around their 10% and 90% points. Its count includes its share of the bonds, so a formally empty shell has one too.", "In our tests against measurement (in arXiv:1505.05245 and arXiv:2007.11150), r²SCAN put the d states of Zn and Cd 1.6 to 3.2 eV too high.", "Energies are from the valence-band top, and states are counted down to −12 eV, or −17 for Cs 5p, Zn 3d and P 3p. A shell may have gaps between its marks, so its centre is a mean and needn't be a level. Weight in a distant band can pull a mark far out, and the centre too.", "The shares of the highest filled and the lowest empty state are means over any states that are degenerate with them. Those within 0.3 eV can differ, since a flatter band nearby can outweigh that state.", "The empty d shell of Cs isn't projected on, so the other atoms' shares take in part of that weight.", "These states are calculated without spin–orbit coupling, which would split Cs 5p.", "The remaining notes are on the crystal's structure and ground state.", "The gap in r²SCAN+rVV10 is typically 20 to 30% too narrow, by our tests."], "caution": "Some of these results are doubtful; see the notes after them.", "values": {"filled_shells": {"Cs 5p": {"electrons_per_atom": 6.0, "centre_eV": -9.21, "lower_mark_eV": -9.9, "upper_mark_eV": -8.7}, "Zn 3d": {"electrons_per_atom": 10.0, "centre_eV": -6.45, "lower_mark_eV": -6.8, "upper_mark_eV": -6.0}, "P 3p": {"electrons_per_atom": 4.8, "centre_eV": -0.82, "lower_mark_eV": -3.6, "upper_mark_eV": -0.2}, "H 1s": {"electrons_per_atom": 1.6, "centre_eV": -3.25, "lower_mark_eV": -6.5, "upper_mark_eV": -0.6}}, "shares_within_0.3_eV_of_the_valence_band_top_percent": {"P 3p": 79, "H 1s": 6, "Zn 3d": 2, "the rest": 12}, "shares_within_0.3_eV_of_the_conduction_band_bottom_percent": {"P 3p": 3, "the rest": 97}, "shares_of_the_highest_filled_state_percent": {"P 3p": 64, "H 1s": 20, "Zn 3d": 3, "the rest": 12}, "shares_of_the_lowest_empty_state_percent": {"P 3p": 4, "the rest": 96}}, "structure": {"cell": {"a": 7.448, "b": 4.078, "c": 10.261, "beta": 110.11}, "sites": [["Cs", "2e", 0.1833, 0.25, 0.4076], ["Cs", "2e", 0.2124, 0.25, 0.9441], ["Zn", "2e", 0.5342, 0.25, 0.7531], ["P", "2e", 0.624, 0.25, 0.2825], ["H", "2e", 0.776, 0.25, 0.8169]], "relaxed_in": "r²SCAN+rVV10", "starting_structure": "a calculated one from the Alexandria database"}, "ground_state": {"method": "r²SCAN+rVV10", "program": "our DFT code", "energy_above_hull_meV_per_atom": 28, "magnetic_order": "none"}, "notes_on_the_results": {"notes": ["The highest energy at which Cs 5p holds most of the states is −8.44 eV, and the next band begins 1.70 eV above that.", "The rest of the states lies in shells that aren't named, such as most elements' outer s, or in no orbital, as between the atoms. At the conduction-band bottom it is so large that the named shells are a poor description. Most metals' empty p shells aren't projected on, so their neighbours' counts and shares take in part of that weight."]}, "run_times": {"this_property": ["Our DFT code, r²SCAN+rVV10 single point with density of states (10 atoms, 72 k-points, 672-point k-mesh for the density of states): 12 s on 16 vCPUs (AMD EPYC)."]}}